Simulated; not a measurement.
{"film": "amorphous InGaZnO₄ of low density (5.24 g/cm³)", "defect": "one added H", "method": "Plane-wave PAW DFT in VASP 6.6.1, with the potentials In_d, Ga_d_GW, Zn, O and H, at 450 eV, in a periodic amorphous cell of about 72 metal atoms, made self-consistent at the one k-point (¼, ¼, ¼). Each run begins with a rough one in PBEsol, which in a charged cell gives a BRMIX warning, as it starts from neutral atoms. Every run is a single point at a structure that r²SCAN relaxed in our DFT code, in a cell that a learned potential had quenched. A defect's structure is a minimum from a search about one site. It needn't be the lowest there, nor its charge the stable one. The cell has one defect for about 100 O, and a uniform background cancels any charge. Its O are matched to the perfect film's by the least movement, which also names any vacant site, and a distance from the defect is from the nearest of that site and its H. r²SCAN and LAK are meta-GGAs, and HSE06 is a screened hybrid. A shift is a core electron's binding energy, as XPS sees it, less its element's mean in the perfect cell. An initial-state shift has no hole, and is that of the depth of r²SCAN's 1s level, for the metals too. A shift with the hole comes from the cost in total energy of taking an electron from one atom's O 1s, In 3d, Ga 2p or Zn 2p shell and out of the cell, while the valence electrons relax, without spin, and the atoms and the other core electrons are held. That cost less the 1s level's depth is set against its mean over eight O, or two atoms of that metal, drawn at random from the perfect cell, and the difference is added to the initial-state shift. A defect's cell is aligned with the perfect one on the levels of the half of the atoms that lie furthest from the defect. The atoms described are any hydroxyl's O, the nearest metal to any H on metal and, where electrons are trapped, the nearby metal or pair of metals whose spheres gain most s electrons in r²SCAN. Beside an H, those must also match the metals that hold the electrons in our DFT code. If that leaves no O or no metal, the most changed one is added, which is that within 4 Å whose 1s level the defect moves most, up or down. In, Ga and Zn count as bonded to O within 2.65, 2.35 and 2.5 Å, and to H within 2.45, 2.2 and 2.25, and H to O within 1.3.", "film's_making": "The film is modelled by 8 cubic, periodic and stoichiometric cells of 168 atoms, with no surface and no hydrogen of their own. A learned potential cooled each from a melt, at 10 K/ps from 1,900 to 700 K, in a swollen box that it then released, which left it less dense, with wider voids. r²SCAN relaxed the cells to zero pressure, though a cube keeps a shear stress of about 1 GPa, and aged them: it put a vacancy (neutral, and +2) or a proton at each O, or a hydride beside each metal atom, relaxed, undid that and relaxed again, and kept any form that was over 0.04 eV lower with no O–O or metal–metal bond. A wider search can still find lower ones. A sputtered or ALD film isn't made so, and its structure may differ.", "known_errors": "An initial-state shift can have the wrong sign beside a defect: in our first 450 or so defects, r²SCAN's hole added 0.4 to 1.0 eV at a hydroxyl, and took 0.3 to 1.0 eV from a metal with trapped electrons, 0.2 ± 0.1 from a hydride's metal and 0.1 ± 0.2 from an O beside a vacancy. Beside a charged defect that was alone, with no free carriers, the shifts would be roughly 0.2 eV higher for each positive charge and lower for each negative one, which can be 100% of them, and that isn't added. The few drawn atoms leave the zero of the shifts with a hole unsure by about 0.04 eV, or 8% of a shift of 0.5 eV. In five defects' cells, a cutoff of 600 eV or four k-points moved r²SCAN's shifts by at most 0.01 eV, or 2% of their mean size. Between gases, such shifts were within about 5% of those of PySCF with all electrons, though each metal had only two or three gases. No larger cell was tried, and no second code has repeated a film.", "lab_check": "Against hydroxyls' measured O 1s shifts in eight crystalline hydroxides and oxyhydroxides, r²SCAN's were 14% (0.16 eV) off on average, mostly too small, which passes our bar of 25%. LAK's and HSE06's were 12% off. In amorphous InGaZnO₄, ZnGa₂O₄ and ZnAl₂O₄, seven separations of O 1s from a metal's line, less the same in that metal's own oxide, were 92% (0.23 eV) off in r²SCAN, which misses that bar, though the sources themselves scatter by 0.1 to 0.3 eV. The shifts of metal–metal bonds in GaSe and InSe had the right sign and were 33% too small, but are too few for a test. No shift at a vacancy or a hydride was checked.", "series": "XPS shifts: added H atoms in amorphous InGaZnO₄ of low density (5.24 g/cm³)", "cell": {"name": "cell 2, site 98", "atoms_with_no_defect": "In24 Ga24 Zn24 O96", "side_Å": 13.11, "film's_density_g/cm³": 5.24}, "charge": "−1", "hydrogen_is": "a hydroxyl", "atoms_within_4_Å_of_the_defect_or_described_below,_by_their_numbers_in_this_cell,_xyz_in_Å": "H 168: 0.00 0.00 0.00; O 144: 0.34 -0.87 -0.26; Zn 59: 2.26 -0.59 -1.20; In 17: -1.08 -2.35 0.80; In 7: -0.53 -1.56 -2.18; O 98: 1.37 1.27 2.13; O 94: 2.18 1.58 -0.89; O 147: -1.77 -0.88 2.05; O 118: -2.98 0.38 -0.06; Ga 44: 2.65 1.22 0.84; O 72: -2.30 -2.00 -1.00; O 116: 1.32 -0.81 -2.85; Ga 41: -2.51 2.08 0.39; O 106: -1.73 -0.07 -2.94; O 140: 3.45 -0.45 0.35; O 99: -1.67 2.97 -0.99; Zn 49: 0.21 2.86 2.20; O 148: 0.01 -3.62 -0.67; O 119: -1.74 2.60 1.99; Ga 40: -3.26 -0.38 -1.82; Zn 57: -3.66 -0.51 1.52; In 16: 0.48 -3.58 2.69", "about_this_form": ["Its H is bonded as at charge +1, and metals nearby trap the two further electrons. Except in Ga-rich films with no In, such forms nearly always lie over their site's form at +1 in HSE06, even with the Fermi level at the conduction edge.", "The film doesn't go back once this defect is undone, so its changes include a lasting rearrangement."], "atoms": [{"line": "O 1s of atom 144", "is": "a hydroxyl's O", "neighbours_(and_how_many_O_each_metal_has)": "Zn at 2.15 Å (5 O), In at 2.21 Å (6 O), In at 2.31 Å (5 O); H at 0.967 Å", "from_the_defect_Å": 0.97, "in_the_perfect_film": "Zn at 1.97 Å (5 O), In at 2.06 Å (5 O), In at 2.06 Å (5 O)", "moved_from_there_Å": 0.34, "initial-state_shift_in_r²SCAN_eV": 0.78, "of_which_the_change_from_the_perfect_film_eV": 1.52, "shift_with_the_hole_eV": {"r²SCAN": 1.45, "LAK": 1.57, "HSE06": 1.44}}, {"line": "In 3d of atom 16", "is": "a metal with a share of the trapped electrons", "neighbours": "O at 2.10, 2.20 and 2.29 Å; nearest metal In at 2.74 Å", "from_the_defect_Å": 4.5, "in_the_perfect_film": "O at 2.05, 2.10, 2.13, 2.16 and 2.38 Å; nearest metal Zn at 2.79 Å", "moved_from_there_Å": 0.19, "s_electrons_gained_in_r²SCAN": 0.23, "initial-state_shift_in_r²SCAN_eV": 0.07, "of_which_the_change_from_the_perfect_film_eV": -0.19, "shift_with_the_hole_eV": {"r²SCAN": -0.53, "LAK": -0.52, "HSE06": -0.61}}, {"line": "In 3d of atom 17", "is": "a metal with a share of the trapped electrons", "neighbours": "O at 2.06, 2.21, 2.23, 2.31 and 2.33 Å; nearest metal In at 2.74 Å", "from_the_defect_Å": 2.71, "in_the_perfect_film": "O at 2.06, 2.06, 2.11, 2.15 and 2.26 Å; nearest metal Zn at 3.07 Å", "moved_from_there_Å": 0.81, "s_electrons_gained_in_r²SCAN": 0.06, "initial-state_shift_in_r²SCAN_eV": 0.01, "of_which_the_change_from_the_perfect_film_eV": 0.18, "shift_with_the_hole_eV": {"r²SCAN": -0.42, "LAK": -0.45, "HSE06": -0.52}}], "other_atoms_within_4_Å": {"columns": "the atom (and its neighbours), its distance from the defect in Å, its initial-state shift in r²SCAN, and the change in that from the perfect film, in eV", "rows": ["Zn 59 (5 O) 2.62 0.35 0.38", "In 7 (6 O, was 5 O) 2.73 -0.09 0.27", "O 98 (InGaZn) 2.83 0.47 0.17", "O 94 (Ga2Zn) 2.84 0.04 0.23", "O 147 (InGaZn, was In2Ga) 2.85 -0.68 -1.03", "O 118 (Ga2Zn, was InGaZn) 3.00 -0.38 -0.27", "Ga 44 (4 O) 3.03 0.22 0.17", "O 72 (In2GaZn) 3.21 -0.23 -0.32", "O 116 (InGaZn) 3.24 0.20 0.25", "Ga 41 (4 O) 3.29 -0.04 -0.22", "O 106 (InGa2) 3.42 -0.19 -0.21", "O 140 (In2GaZn) 3.50 0.34 0.13", "O 99 (In2Ga) 3.55 0.14 -0.13", "Zn 49 (4 O) 3.61 0.07 0.09", "O 148 (In3Ga, was InGaZn) 3.68 -0.04 0.37", "O 119 (Ga2Zn) 3.70 0.18 0.18", "Ga 40 (5 O, was 4 O) 3.75 -0.27 -0.33", "Zn 57 (4 O) 3.99 -0.42 -0.57"]}, "initial-state_shifts_in_r²SCAN_of_the_cell's_95_O_other_than_a_hydroxyl's": {"mean_change_from_the_perfect_film_of_the_11_within_4_Å_eV": -0.06, "greatest_eV": {"here": 0.81, "at_the_same_sites_in_the_perfect_film": 0.97}, "number_over_+0.8_eV": {"here": 1, "at_the_same_sites_in_the_perfect_film": 1}}, "rough_addition_to_the_shifts_beside_the_defect_if_it_were_alone,_with_no_background_or_free_carriers,_as_a_point_charge_in_the_film's_calculated_static_permittivity_eV": -0.26, "mean_seconds_for_one_hole_on_16_vCPUs,_with_the_last_two_starting_from_r²SCAN's_orbitals": {"the start in PBEsol": 294, "r²SCAN": 550, "LAK": 704, "HSE06": 3275}, "run_times": ["r²SCAN ground state, with core levels and field gradients, in VASP, 2 runs (168 to 169 atoms): 751 to 1,088 s each on 16 vCPUs (AMD EPYC, Intel Xeon).", "single points with a core hole in r²SCAN, then LAK, then HSE06, in VASP, 3 runs (169 atoms): 3,702 to 6,009 s each on 16 vCPUs (AMD EPYC, Intel Xeon).", "LAK ground state, with core levels and field gradients, in VASP (169 atoms): 827 s on 16 vCPUs (Intel Xeon).", "HSE06 ground state, with core levels and field gradients, in VASP (169 atoms): 2,080 s on 16 vCPUs (Intel Xeon)."]}